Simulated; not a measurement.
{"material": "amorphous Hf₈₂Mg₁₀La₈ oxide", "nominal_atomic_percent": {"Hf": 28.67, "La": 2.8, "Mg": 3.5, "O": 65.03}, "how_its_cells_were_made": "The learned potential PET-MAD-S 1.6 cooled 6 melts of about 100 atoms (starting temperature 4200 to 4500 K) at 93 to 98 K/ps, with its pressure corrected to DFT's, to 45% of their starting temperature, and then to 300 K in a few ps. VASP, in r²SCAN+rVV10 without spin, then relaxed each glass's atoms and volume at 0 K. Springs kept the hot anions from pairing. So fast a quench leaves more disorder than a real glass has, and the composition may really crystallise or unmix.", "cell": "Number 3 of 6. One cell's values scatter about the glass's.", "atoms_in_the_cell": {"Hf": 29, "La": 2, "Mg": 4, "O": 65}, "structure": {"method": "A learned potential's quench, last relaxed in r²SCAN+rVV10 by our DFT code.", "cubic_cell_side_angstrom": 10.667, "positions_angstrom": {"Hf": [[9.02, 8.79, 4.49], [7.74, 10.44, 2.07], [6.16, 7.61, 10.65], [6.58, 2.41, 0.45], [3.62, 0.75, 5.65], [8.65, 6.04, 1.57], [1.71, 2.13, 8.61], [9.27, 3.09, 8.66], [1.49, 9.22, 9.33], [1.47, 5.79, 7.55], [9.22, 1.04, 6.25], [0.26, 6.09, 4.07], [7.43, 7.92, 7.27], [4.08, 4.67, 9.84], [0.75, 0.77, 3.55], [1.43, 9.11, 5.88], [6.27, 1.98, 4.09], [1.26, 3.24, 5.63], [3.13, 7.0, 1.67], [9.14, 3.25, 3.11], [4.13, 7.79, 7.37], [3.11, 3.92, 3.11], [1.08, 3.53, 0.91], [7.87, 5.1, 5.74], [8.43, 10.14, 9.55], [4.35, 4.35, 6.53], [4.69, 10.5, 9.21], [0.27, 8.54, 1.62], [9.52, 6.59, 9.23]], "La": [[5.62, 7.54, 4.01], [3.82, 0.07, 1.86]], "Mg": [[10.48, 0.81, 0.68], [6.32, 2.34, 7.56], [6.3, 10.37, 6.22], [5.86, 4.74, 2.25]], "O": [[8.35, 6.14, 7.56], [5.07, 9.33, 0.21], [7.3, 3.7, 4.4], [7.89, 7.2, 5.29], [7.41, 2.79, 9.37], [2.4, 5.04, 1.34], [10.07, 7.09, 0.48], [3.55, 5.89, 8.1], [10.4, 10.4, 5.09], [5.18, 0.25, 4.47], [4.94, 0.7, 7.37], [0.17, 2.29, 10.04], [8.88, 8.41, 8.62], [3.38, 9.51, 6.4], [10.02, 4.55, 1.5], [6.67, 9.93, 8.61], [2.95, 4.5, 5.12], [1.01, 4.25, 3.56], [4.09, 8.49, 2.6], [7.69, 9.02, 0.55], [0.37, 5.17, 5.97], [4.95, 2.64, 5.77], [2.35, 7.24, 6.36], [2.17, 1.54, 6.73], [9.71, 9.95, 2.67], [1.98, 8.26, 0.48], [3.46, 8.78, 8.88], [7.28, 1.37, 5.95], [8.18, 1.41, 3.37], [5.92, 7.38, 8.63], [8.96, 0.95, 8.26], [2.51, 0.44, 9.47], [4.24, 5.74, 2.99], [7.84, 6.22, 10.37], [7.62, 3.78, 1.76], [9.13, 5.16, 3.98], [10.45, 4.81, 8.84], [1.33, 10.49, 1.85], [7.26, 9.18, 3.53], [2.42, 3.55, 9.91], [10.46, 9.76, 10.41], [6.12, 1.0, 2.04], [0.01, 2.42, 7.31], [0.77, 9.81, 7.57], [0.79, 7.28, 8.72], [5.84, 5.55, 5.95], [4.43, 6.51, 0.12], [2.49, 2.44, 1.76], [2.22, 10.27, 4.36], [4.94, 3.12, 3.08], [8.24, 9.64, 6.22], [5.7, 8.46, 6.26], [6.69, 6.58, 1.99], [8.39, 0.92, 0.43], [2.35, 2.07, 4.27], [8.29, 3.53, 6.97], [9.55, 7.38, 2.91], [2.22, 3.87, 7.43], [1.43, 7.28, 2.85], [5.03, 1.36, 10.36], [4.98, 3.68, 8.34], [10.67, 7.77, 5.25], [10.23, 2.3, 4.79], [10.56, 2.11, 2.12], [5.34, 3.99, 0.49]]}}, "density": {"method": "The volume that VASP's r²SCAN+rVV10 gave after the learned potential's quench.", "known_error": "It was 4% from the measured density (root mean square) in 45 oxide glasses and dense films.", "g_per_cm3": 9.02}, "thermal_conductivity": {"method": "Calculated by the harmonic theory of Allen and Feldman, in r²SCAN+rVV10 without spin, by our plane-wave PAW DFT code. That relaxed the cell's atoms again at its volume, to 0.003 eV/Å, and found its force constants by perturbation theory, at 500 eV and Γ. They were interpolated to 4×4×4 wavevectors, with the long-ranged forces of the Born charges. A mode's diffusivity sums its couplings to the others by the heat flux, and we gave that sum's delta function a Gaussian's standard deviation of 1.1 meV, which is four spacings of the lower half of the modes. The modes have Bose–Einstein statistics, and the structure is frozen at every temperature. Anharmonicity, the long free paths of sound waves, any electrons' heat and a film's interfaces are left out.", "known_error": "It usually reads low, and it failed its check on films. For about 55 bulk oxide glasses at room temperature, it gave a median 0.8 of the measured value, and 0.65 to 1.1 for eight in ten. About a quarter of those were measured as diffusivities, which we multiplied by our own heat capacities. For 19 oxide and nitride films the median was 0.8 too, but that range was 0.5 to 1.6, and it predicted the changes between one laboratory's films no better than assuming none. In–Zn and In–Ga–Zn oxides read 0.45 to 0.75, and no oxide of Hf or Zr could be checked. Other temperatures are nearly unchecked, and the cold values can be much lower still, as Si₃N₄'s was at 100 K.", "at_300_k_w_per_m_k": 0.855, "along_x_y_and_z_at_300_k_w_per_m_k": [0.829, 0.863, 0.873], "by_temperature_w_per_m_k": {"100 K": 0.418, "150 K": 0.579, "200 K": 0.702, "250 K": 0.792, "300 K": 0.855, "400 K": 0.933, "500 K": 0.977, "600 K": 1.0}}, "dielectric_response": {"method": "Perturbation theory in r²SCAN+rVV10 by our DFT code, on a shifted 2×2×2 mesh, with the ions' part from the harmonic modes at Γ. One soft mode can dominate that part in a cell.", "known_error": "These weren't themselves checked against measurements. In 356 oxide cells both constants were a median 2% above those of a method in VASP, whose static constant erred by about 25% against measured oxides. That one was 1.6 to 1.8 times too high for five of nine films with much La or Zr, and only 0.4 to 0.6 of the four highest measured constants, those of Nb₂O₅, SrTa₂O₆, LaLuO₃ and a bismuth borate.", "electronic_dielectric_constant": 4.33, "static_dielectric_constant": 20.0, "mean_born_charges_e": {"Hf": 4.97, "La": 4.47, "Mg": 2.16, "O": -2.49}}, "run_times": ["r²SCAN+rVV10 relaxation, perturbation theory with a field and Allen–Feldman sums in our DFT code (100 atoms): 838 s on 16 vCPUs (AMD EPYC)."]}